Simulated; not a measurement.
{"formula": "KPN2", "space_group": "I-42d", "property": "relaxed structure and formation energy", "method": {"name": "r²SCAN", "program": "dft", "known_error": "On compounds other than oxides and halides in our tests, it missed measured formation enthalpies by 0.06 eV per atom and volumes by 1.6% on average. Its competing phases and elements may have used any of our builds. Put on one zero, their energies agreed within 0.13 meV per atom in nine of ten, but about one magnetic run in fifty ended in another state."}, "notes": ["A learned potential took the relaxation's first steps, and DFT finished it. No distortion of lower symmetry was looked for, except any that an order of spins or orbitals brings, so the crystal may be unstable against one.", "The hull is built from a list of measured and predicted phases of these elements, in the same method. Most of those were relaxed by a learned potential and then loosely by DFT, which in a few left the potential's cell as it was.", "The formation energy is relative to bcc K, black P (measured enthalpies usually start from red P or else from white P, which lies higher) and N₂ molecules.", "Our list of phases has no other structure of this formula, so none was compared.", "The gap in r²SCAN is typically 20 to 30% too narrow, by our tests."], "structure": {"cell": {"a": 5.229, "c": 7.239}, "sites": [["K", "4a", 0, 0, 0], ["P", "4b", 0, 0, 0.5], ["N", "8d", 0.43, 0.25, 0.125]], "relaxed_in": "r²SCAN", "before_relaxation": {"source": "a calculated one, made by putting other elements into a structure from the Materials Project or the Crystallography Open Database and relaxing it with the learned potential PET-OMat", "space_group": "I-42d", "cell": {"a": 5.28, "c": 7.294}, "sites": [["K", "4a", 0, 0, 0], ["P", "4b", 0, 0, 0.5], ["N", "8d", 0.4283, 0.25, 0.125]]}}, "values": {"formation_energy_eV_per_atom": -0.708, "energy_above_hull_meV_per_atom": 0, "cohesive_energy_eV_per_atom": 4.16, "band_gap_eV": 4.43, "gap_is_direct": true, "least_direct_gap_eV": 4.43, "density_g_per_cm3": 3.29, "volume_Å3_per_atom": 12.37, "magnetic_order": "none", "dimensions_of_bonding": 3, "is_polar": false, "nearest_neighbours_Å": {"P–N": 1.63, "K–N": 2.75}, "neighbours": {"K": "8 N (4 at 2.75 and 4 at 3.04 Å), 4 K at 3.18 Å and 4 P at 3.18 Å [4 more N at 3.38 Å]", "P": "4 N at 1.63 Å and 4 K at 3.18 Å", "N": "2 P at 1.63 Å (154° apart) and 4 K (2 at 2.75 and 2 at 3.04 Å)"}, "lowest_mixture_of_other_formulas": [{"formula": "K3P6N11", "space_group": "P4_132", "share_of_atoms": 0.833, "formation_energy_eV_per_atom": -0.766, "structure_is_from": "the Materials Project"}, {"formula": "K", "share_of_atoms": 0.104}, {"formula": "KN2", "space_group": "C2/m", "share_of_atoms": 0.062, "formation_energy_eV_per_atom": -0.21, "structure_is_from": "Alexandria"}], "energy_above_that_mixture_meV_per_atom": -57}, "notes_on_the_results": {"notes": ["Through its 4 N, P shares corners with 4 P (P–N–P 154°). That count leaves out K.", "The relaxed crystal is itself among the listed phases, one built by analogy with a form of NaPN₂.", "No moments survive from a start with parallel spins.", "The band gap is direct, at Γ."]}, "run_times": {"relaxation_and_ground_state": ["r²SCAN single point, 2 runs (8 atoms): 4 s (7×7×7 k-mesh) and 6 s (5×5×5 k-mesh, spin-polarised) on 4 vCPUs.", "r²SCAN relaxation (8 atoms, 5×5×5 k-mesh, 4 steps): 4 s on 4 vCPUs (AMD EPYC 9R45).", "r²SCAN single point with band energies, 2 runs (8 atoms, 5×5×5 k-mesh): 3 s (bands at 3 k-points) and 6 s (bands at 59 k-points) on 4 vCPUs.", "Together these used 92 vCPU-seconds."]}}